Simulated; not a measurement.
{"formula": "Ba3YHf2O9", "space_group": "P-3m1", "property": "magnetocrystalline anisotropy and orbital moments", "method": {"name": "r²SCAN with spin–orbit coupling, by second variation with a local stand-in for r²SCAN's exchange–correlation kernel in the spins' response", "program": "dft", "known_error": "On 20 ferromagnetic metals in our tests, given their measured structures and orders, it had the measured easy direction for 15 and the anisotropy constant within a factor of two for 10, but another order can reverse its sign."}, "notes": ["These values belong to the calculated collinear order, which may well not be the real one, and another order would have others.", "The finest k-mesh has 1,152 points, with 132 empty bands and a smearing of 0.1 eV.", "An element's sites are numbered as they come in the structure.", "The remaining notes are on the crystal's structure and ground state.", "r²SCAN can give a metal moments that are too large, or that the real one lacks, and can choose the wrong order."], "caution": "The crystal's structure or ground state is in some doubt; see the notes after the results.", "structure": {"cell": {"a": 6.017, "c": 7.387}, "sites": [["Ba", "1a", 0, 0, 0], ["Ba", "2d", "1/3", "2/3", 0.3343], ["Y", "1b", 0, 0, 0.5], ["Hf", "2d", "1/3", "2/3", 0.8378], ["O", "3e", 0.5, 0, 0], ["O", "6i", 0.1728, 0.8272, 0.6768]], "relaxed_in": "r²SCAN", "starting_structure": "a calculated one from the Alexandria database"}, "values": {"anisotropy_constant_MJ_per_m3": null}, "ground_state": {"method": "r²SCAN", "program": "dft", "energy_above_hull_meV_per_atom": 57, "magnetic_order": "ferromagnetic", "kind_of_order_is_decided_in_this_method": false}, "notes_on_the_results": {"notes": ["None of the figures below is given as a value, since it is an oxide or a halide that comes out as a metal, which is often false and then spoils the anisotropy.", "Spin–orbit coupling is added to the collinear state by second variation. In r²SCAN the spin moments within atomic spheres are O1 0.09, O2 0.12 μB.", "The spins come out lying in the plane at right angles to c. Along c they cost 0.0031 meV per magnetic atom more, so K = −0.0192 MJ/m³, to within about 0.0217 from the k-points and their smearing.", "Orbital moments within atomic spheres, in second variation, with the spins along c and then along a, and positive where parallel to the atom's spin: O2 0.004 and 0.004 μB.", "The remaining notes are on the crystal's structure and ground state.", "The magnetic order is undecided, since the lowest states are too close to rank with confidence.", "The ground state's Fermi level lies about 0.2 eV below a gap of about 4.5 eV, with 1 hole between them for every 15 atoms. The crystal's carriers and moments are those of holes in its anions' p bands. A functional without exact exchange spreads such holes too far, and so can a hybrid on the same symmetric structure. A real crystal would probably trap them, on single anions or in bonds between two, and not be a magnetic metal."]}, "run_times": {"this_property": ["r²SCAN single point with force-theorem magnetic anisotropy, 2 runs (15 atoms, 144 k-points, spin-polarised): 32 s and 53 s (1,152-point k-mesh for the non-self-consistent bands) on 16 vCPUs.", "pymatgen, Ewald sums of magnetic dipoles: 1 s on 4 vCPUs (Intel Xeon).", "Together these used 23 vCPU-minutes."]}}